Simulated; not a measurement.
{"formula": "AgTe", "space_group": "Pnma", "property": "relaxed structure and ground state", "method": {"name": "HSEsol", "program": "dft", "in_general": "The crystal is relaxed with density functional theory in a plane-wave PAW code, using HSEsol, a hybrid of PBEsol with a quarter of exact exchange at short range, with spin. DFT starts from a learned potential's guess (PET-MAD or PET-OMat) where that lies near the starting structure, and from the starting structure too where the guess goes far. A few collinear magnetic orders are tried wherever a moment survives, and the relaxation keeps the starting symmetry unless such an order lowers it. All this is at 0 K, for perfectly ordered crystals, without zero-point energy, spin–orbit coupling, a Hubbard U or long-range dispersion forces. Here r²SCAN relaxes each crystal first and searches its magnetic orders. HSEsol then relaxes it again on a coarser k-mesh, and its energy is corrected to the usual mesh by the change that r²SCAN shows between the two. In HSE06, where we tested it, that leaves an error of about 2 meV per atom in an insulator, and up to 20 in a metal. Where both functionals give a crystal no moments and a gap of over 0.15 eV, and r²SCAN shows that the coarser mesh displaces its structure, that is corrected in the same way.", "caveats": ["Spin–orbit coupling, which is left out, may narrow this gap. In our tests on 257 tellurides, pooled over methods from PBE and r²SCAN to hybrids and G₀W₀, it took 0.2 eV off the gap in the median, and up to 0.6.", "HSEsol keeps HSE06's screening length, which HSE06's authors chose partly by its agreement with 13 solids' measured band gaps, and this crystal may have been among them."]}, "structure": {"cell": {"a": 19.842, "b": 8.839, "c": 4.64}, "sites": [["Ag", "4c", 0.0533, 0.25, 0.1772], ["Ag", "4c", 0.3464, 0.25, 0.2289], ["Ag", "8d", 0.0698, 0.0177, 0.6153], ["Te", "4c", 0.2387, 0.25, 0.8397], ["Te", "4c", 0.47, 0.25, 0.8284], ["Te", "8d", 0.1574, 0.022, 0.0818]], "relaxed_in": "HSEsol", "starting_structure": "a measured one from the Crystallography Open Database", "before_relaxation": {"space_group": "Pnma", "cell": {"a": 20.1, "b": 8.882, "c": 4.614}, "sites": [["Ag", "4c", 0.0513, 0.25, 0.1669], ["Ag", "4c", 0.3442, 0.25, 0.2433], ["Ag", "8d", 0.0656, 0.0201, 0.6499], ["Te", "4c", 0.2368, 0.25, 0.851], ["Te", "4c", 0.4664, 0.25, 0.8417], ["Te", "8d", 0.1578, 0.0228, 0.0999]]}}, "values": {"volume_Å3_per_atom": 25.43, "density_g_per_cm3": 7.69, "formation_energy_eV_per_atom": -0.108, "band_gap_eV": 0.77, "least_direct_gap_eV": 0.81, "magnetic_order": "none"}, "measured": ["Measured at an unlisted temperature: a = 20.100 Å, b = 8.882 Å and c = 4.614 Å (Bindi et al., American Mineralogist 89, 1043, 2004; COD 9003495). The relaxed volume is 1.2% smaller. In the measured cell, the relaxed fractional coordinates put every atom within 0.19 Å of its measured place."], "notes_on_the_results": {"notes": ["Relaxed AgTe: space group Pnma, 32 atoms in the primitive cell, 25.43 Å³ per atom, 7.69 g/cm³", "Neighbours: Ag1 has 4 Te (1 at 2.83, 1 at 2.87 and 2 at 2.92 Å) and 6 Ag (2 at 2.91, 2 at 3.34 and 2 at 3.54 Å) [AgTe₄ tetrahedron, angles 87 to 122°]. Ag2 has 6 Te (4 at 2.80 to 3.08 and 2 at 3.55 to 3.71 Å) and 2 Ag at 2.94 Å [2 more Te at 3.85 Å]. Ag3 has 4 Te at 2.78 to 3.03 Å and 5 Ag at 2.91 to 3.54 Å. Te1 has 2 Ag at 2.80 and 3.55 Å and 2 Te at 2.81 Å. Te2 has 8 Ag (7 at 2.83 to 3.08 and 1 at 3.71 Å). Te3 has 4 Ag at 2.78 to 3.03 Å and 1 Te at 2.81 Å.", "Formation energy: −0.108 eV per atom, from fcc Ag (space group Fm-3m) and trigonal Te (space group P3_121).", "Magnetism: no moments. No lower state with moments came from a search in r²SCAN, or from a start with high spins in HSEsol.", "r²SCAN had relaxed the crystal to 26.81 Å³ per atom.", "Band gap (HSEsol): 0.77 eV, indirect, from a point near k = (0, 0, 0.1) to Γ. At their nearest, the two edges' k-points lie 0.14 Å⁻¹ apart. The least direct gap is 0.81 eV, at Γ. Spin–orbit coupling, which is left out, may narrow this gap. In our tests on 257 tellurides, pooled over methods from PBE and r²SCAN to hybrids and G₀W₀, it took 0.2 eV off the gap in the median, and up to 0.6. On this structure r²SCAN's gap is 0.52 eV, and its least direct gap is 0.55 eV. Here k is in the reciprocal axes of the conventional cell."]}, "run_times": {"this_calculation": ["The learned potential PET-MAD, first guess at the structure, which DFT may not use (32 atoms): 17 s on 4 vCPUs (Intel Xeon).", "r²SCAN single point, 3 runs (32 atoms): from 28 s (4 k-points) to 50 s (12 k-points, spin-polarised) on 4 vCPUs, summing to 1.8 min.", "r²SCAN single point, 4 runs (32 atoms): from 18 s (48 k-points) to 37 s (64 k-points) on 16 vCPUs, summing to 93 s.", "r²SCAN relaxation, 2 runs (32 atoms): 1.8 min (24 k-points, 9 steps) and 1.9 min (64 k-points, 8 steps) on 16 vCPUs (Intel Xeon).", "r²SCAN relaxation (32 atoms, 4 k-points, 7 steps): 87 s on 4 vCPUs (Intel Xeon).", "HSEsol single point, 3 runs (32 atoms, 4 k-points): 3.0 to 8.5 min each on 16 vCPUs, summing to 16 min.", "HSEsol single point, 3 runs (32 atoms): from 2.7 min (15 k-points) to 7.8 min (4 k-points, spin-polarised) on 32 vCPUs, summing to 14 min.", "PBEsol+U single point (32 atoms, 6 k-points, spin-polarised): 24 s on 4 vCPUs (AMD EPYC).", "HSEsol relaxation (32 atoms, 4 k-points, 8 steps): 26 min on 16 vCPUs (Intel Xeon).", "r²SCAN single point with band energies, 2 runs (32 atoms, 30 k-points): 15 s (bands at 16 k-points) and 29 s (bands at 52 k-points) on 16 vCPUs (Intel Xeon).", "HSEsol single point with band energies (32 atoms, 15 k-points, bands at 7 k-points): 6.0 min on 32 vCPUs (AMD EPYC).", "Together these used 24 vCPU-hours."]}}